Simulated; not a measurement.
{"title": "Cl* + H* → HCl(g), at the two atoms of one dimer (Si–Cl and Si–H) on Si(001)-2×1", "sort": "recombinative desorption", "process": "epitaxy on Si from the vapour, or its doping, pretreatment or contamination", "equation": "Cl* + H* → HCl(g)", "surface": "Si(001)-2×1: rows of dimers, eight to a cell. It is clean but for the reacting site. The site is the two atoms of one dimer (Si and Si), of which the first bears Cl and the second H. In the equation, * marks a group on the surface.", "series": [{"series": "recombinative desorption, as the reaction changes (crystal: Si; face: (001)-2×1; cover of the other sites: none; site: the two atoms of one dimer)", "what_changes": "the reaction", "here": "Cl* + H* → HCl(g), at the two atoms of one dimer (Si–Cl and Si–H)"}, {"series": "recombinative desorption, as the crystal changes (reaction: Cl* + H* → HCl(g); face: (001)-2×1; cover of the other sites: none; site: the two atoms of one dimer)", "what_changes": "the crystal", "here": "Si, at the two atoms of one dimer (Si–Cl and Si–H)"}, {"series": "recombinative desorption, as the crystal changes (reaction: Cl* + H* → HCl(g); face: (001)-2×1; cover of the other sites: none; strain: that of growth on Si; at the two atoms of one dimer (Si–Cl and Si–H))", "what_changes": "the crystal", "here": "Si"}, {"series": "recombinative desorption, as the face changes (reaction: Cl* + H* → HCl(g); crystal: Si; cover of the other sites: none)", "what_changes": "the face", "here": "(001)-2×1, at the two atoms of one dimer (Si–Cl and Si–H)"}, {"series": "recombinative desorption, as the cover of the other sites changes (reaction: Cl* + H* → HCl(g); crystal: Si; face: (001)-2×1; at the two atoms of one dimer (Si–Cl and Si–H))", "what_changes": "the cover of the other sites", "here": "none"}, {"series": "recombinative desorption, as the site changes (reaction: Cl* + H* → HCl(g); crystal: Si; face: (001)-2×1; cover of the other sites: none)", "what_changes": "the site", "here": "at the two atoms of one dimer (Si–Cl and Si–H)"}, {"series": "recombinative desorption, as the site's atoms change (reaction: Cl* + H* → HCl(g); crystal: Si; face: (001)-2×1; cover of the other sites: none; site: the two atoms of one dimer)", "what_changes": "the site's atoms", "here": "at the two atoms of one dimer (Si–Cl and Si–H)"}, {"series": "recombinative desorption, as the strain changes (reaction: Cl* + H* → HCl(g); crystal: Si; face: (001)-2×1; cover of the other sites: none; at the two atoms of one dimer (Si–Cl and Si–H))", "what_changes": "the strain", "here": "none"}, {"series": "recombinative desorption, as the top layers change (reaction: Cl* + H* → HCl(g); crystal: Si; face: (001)-2×1; cover of the other sites: none; site: the two atoms of one dimer)", "what_changes": "the top layers", "here": "the crystal's own, at the two atoms of one dimer (Si–Cl and Si–H)"}, {"series": "recombinative desorption, as a guest atom changes (reaction: Cl* + H* → HCl(g); crystal: Si; face: (001)-2×1; cover of the other sites: none; at the two atoms of one dimer (Si–Cl and Si–H))", "what_changes": "a guest atom", "here": "none"}], "method": {"slab": "The slab has 7 atomic layers, and was built at the bulk's r²SCAN+rVV10 lattice constants. Its lowest two layers are held, as is the underside's ending of H. The top's reconstruction and cover were chosen, and weren't tested against others. For this record DFT relaxed all but the 64 held atoms of the slab's 146 (Si₁₁₂H₃₃Cl), in a periodic cell of 15.37 by 15.37 Å at 90° (2.36 nm²) that is 25 Å high.", "dft": "Plane-wave PAW DFT in our DFT code, with a cutoff of 510 eV (around which the plane waves fade out), the single k-point (0.25, 0.25), Gaussian smearing of 0.02 eV and a dipole correction. Each gas is one molecule in a box, at the same cutoff. Structures were converged on r²SCAN+rVV10's own forces, to 0.03 eV/Å unless a doubt says otherwise, by our optimiser, in which a learned potential only chooses the next point. Each energy is then a single point with a search for lower electronic states, magnetic ones included. The values in HSE06-D3(BJ), rev-vdW-DF2 and RPBE are such single points on r²SCAN+rVV10's structures, and not those methods' own minima or saddles. RPBE has no dispersion term, so can put a state that dispersion binds, as it does a large adsorbed molecule, far too high.", "search": "Paths were searched with the potential PET-MAD (PET-MAD-S 1.6, learned from r²SCAN without spin), with D3(BJ) added. From 3 choices of reacting atoms it relaxed 80 poses with the bonds half made, tried to climb from 3 of them to saddles, and drove the bonds from 10 other starts, and found 10 paths, repeats included. One of the lowest paths was then tried in DFT. A lower path, or another reaction altogether, may exist.", "zero_point_terms": "They are harmonic, from the vibrations of 8 atoms at and around the reacting bonds, with all the others held. Each is for r²SCAN+rVV10's own states, and needn't suit a method whose value is between others."}, "known_errors": ["This sort of step missed our check against measurements. Against 6 measured barriers to the desorption of H₂ from Si, Ge and diamond, and of HCl and HBr from Ge, with zero-point terms added and the lowest of our mechanisms for each, r²SCAN+rVV10 was off by 0.33 eV on average (15% of their mean size), and too high in 4. On the same structures the error was 0.34 eV (15%) in HSE06-D3(BJ), 0.43 eV (19%) in rev-vdW-DF2, 0.49 eV (21%) in RPBE. Of 8 differences over 0.3 eV between those cases, r²SCAN+rVV10 had the right sign in 8, and was off by 0.63 eV (39%) on average. Most of the references rest on desorption peaks with an assumed prefactor, and are uncertain by about 15%. The largest misses, on diamond, are each for one mechanism. ", "In 94 random steps of this kind, a second search with two to four times the tries found a path more than 0.1 eV lower, or one with no barrier, in 6, where barriers averaged 1.0 eV. Six slower ones hadn't ended, and neither search can find a mechanism that wasn't among its routes.", "On our structures, mostly of non-metals, VASP's single points repeated 133 of r²SCAN+rVV10's barriers to 0.008 eV on average (1% of their mean size), and 159 reaction energies to 0.012 eV (1%). A finer k-mesh moved such values by under 0.01 eV on average (under 1%), and by 0.17 eV at most.", "Energies are electronic ones, extrapolated to no smearing, with no zero-point, thermal or entropy terms and no spin–orbit coupling. They hold for this slab and coverage, and the slab's size wasn't varied for this case."], "reacting_bonds": {"site_and_mechanism": "the two groups join and leave", "bonds_to_form": ["Cl146–H145"], "bonds_to_break": ["Si12–H145"], "pairs_that_the_search_drew_together": ["Si11–H145"], "bonds_free_to_break_or_stay": ["Si11–Cl146"]}, "outcome": "No saddle was found. The atoms were dragged into the product's bonding, and fell out of it when they were let go. So as far as it was followed, the step needs only the rise to the products apart. The rest of the way to the gas wasn't calculated.", "values": [{"quantity": "rise with no saddle", "definition": "The energy of the products apart less that of the surface before the step. r²SCAN+rVV10 found no saddle on the way. The other methods didn't test for one.", "eV": {"r²SCAN+rVV10": 2.92, "HSE06-D3(BJ)": 2.85, "rev-vdW-DF2": 2.66, "RPBE": 2.31}, "agreement": "The slab's 3 methods with dispersion span 0.26 eV, or 9% of r²SCAN+rVV10's value.", "zero_point_term_to_add_eV": {"r²SCAN+rVV10": -0.08}}, {"quantity": "reaction energy", "definition": "The energy of the products apart less that of the surface before the step. It's negative where the step releases energy. The surface after is the lowest of 3 relaxed forms.", "eV": {"r²SCAN+rVV10": 2.92, "HSE06-D3(BJ)": 2.85, "rev-vdW-DF2": 2.66, "RPBE": 2.31}, "agreement": "The slab's 3 methods with dispersion agree on the sign, and span 0.26 eV, or 9% of r²SCAN+rVV10's value. RPBE, without dispersion, has the same sign as r²SCAN+rVV10.", "zero_point_term_to_add_eV": {"r²SCAN+rVV10": -0.08}}], "notes": ["HSE06-D3(BJ)'s values are less sure, since the program warned of the surface before the step and the surface after the step (dispersion reference change)."], "states": {"about": "All of these are r²SCAN+rVV10's, unless a key names another method. An atom's number is its place in the cell, and a bonded neighbour is any atom within about 1.3 times the sum of the covalent radii, which at a saddle can be a mere contact. Energies count from the surface before the step, with any arriving gas far away. Stiff vibrations are the harmonic ones above 1300 cm⁻¹, of the atoms around the reacting bonds alone. Bader's charges are left out where their basins were doubtful, and on a slab with covalent bonds between like atoms, where their signs can mislead. Löwdin's are on another scale, and are too positive by the electrons that their orbitals miss, as their mean shows. A slab's gap and edges are those of the whole thin slab at its k-points, surface states and underside included, so they aren't the material's own. Those points omit Γ, so they can overstate even the slab's gap, and serve only to compare states. Where a molecule has no bound empty level, its LUMO is a state of its box. The dipole is the whole cell's, and is positive where its positive end is on top.", "in_order": [{"state": "the surface before the step", "is": "a minimum", "energy_eV": 0.0, "lengths_Å": {"Cl146–H145": 3.72, "Si12–H145": 1.49, "Si11–H145": 3.28, "Si11–Cl146": 2.08}, "stiff_vibrations_per_cm": [2176], "bonded_neighbours_Å": {"Si11": "Cl146 2.08, Si27 2.36, Si23 2.36, Si12 2.41", "Si12": "H145 1.49, Si28 2.36, Si24 2.36, Si11 2.41", "H145": "Si12 1.49", "Cl146": "Si11 2.08"}, "loewdin_charges_e": {"Si11": 0.37, "Si12": 0.17, "H145": -0.03, "Cl146": -0.23, "mean of all atoms": 0.04}, "gap_eV": {"r²SCAN+rVV10": 0.65, "HSE06-D3(BJ)": 1.02}, "band_edges_from_the_vacuum_eV": {"r²SCAN+rVV10": {"highest_filled": -5.4, "lowest_empty": -4.76}, "HSE06-D3(BJ)": {"highest_filled": -5.58, "lowest_empty": -4.55}}, "dipole_e_Å": -0.38}, {"state": "the path's start", "is": "a minimum", "energy_eV": 0.0, "lengths_Å": {"Cl146–H145": 3.72, "Si12–H145": 1.49, "Si11–H145": 3.28, "Si11–Cl146": 2.08}}, {"state": "the path's end", "is": "no minimum, but the point to which the atoms were dragged", "energy_eV": 2.77, "lengths_Å": {"Cl146–H145": 1.28, "Si12–H145": 3.49, "Si11–H145": 3.99, "Si11–Cl146": 3.99}}, {"state": "the surface after the step", "is": "a minimum", "bonded_neighbours_Å": {"Si11": "Si27 2.33, Si23 2.33, Si12 2.34", "Si12": "Si11 2.34, Si24 2.39, Si28 2.39"}, "loewdin_charges_e": {"Si11": 0.24, "Si12": -0.12, "mean of all atoms": 0.04}, "gap_eV": {"r²SCAN+rVV10": 0.58, "HSE06-D3(BJ)": 0.96}, "band_edges_from_the_vacuum_eV": {"r²SCAN+rVV10": {"highest_filled": -5.35, "lowest_empty": -4.76}, "HSE06-D3(BJ)": {"highest_filled": -5.51, "lowest_empty": -4.55}}, "dipole_e_Å": -0.33}, {"state": "the leaving gas", "is": "a molecule of HCl", "lengths_Å": {"Cl146–H145": 1.28}, "stiff_vibrations_per_cm": [2973], "bonded_neighbours_Å": {"H145": "Cl146 1.28", "Cl146": "H145 1.28"}, "loewdin_charges_e": {"H145": 0.28, "Cl146": -0.19, "mean of all atoms": 0.05}, "homo_lumo_gap_eV": {"r²SCAN+rVV10": 7.77, "HSE06-D3(BJ)": 8.29}}]}, "structures": {"about": "Positions in Å of the reacting groups and the atoms that hold them, with the vacuum along +z. The slab is periodic in its plane, so two bonded atoms may be printed a cell apart. The minima and saddles are r²SCAN+rVV10's.", "the path's start": "Si11 8.34 7.69 14.95; Si12 10.75 7.69 15.01; Si23 7.80 5.70 13.79; Si24 11.43 5.80 13.76; Si27 7.80 9.67 13.79; Si28 11.43 9.57 13.76; H145 11.29 7.69 16.40; Cl146 7.60 7.69 16.89", "the surface after the step": "Si11 8.68 7.69 14.54; Si12 10.90 7.69 15.26; Si23 7.79 5.66 13.80; Si24 11.42 5.87 13.80; Si27 7.79 9.72 13.80; Si28 11.42 9.50 13.80"}, "run_times": ["relaxations with the learned potential PET-MAD and D3(BJ) (146 atoms): 71 s on 8 vCPUs (AMD EPYC).", "r²SCAN+rVV10 relaxation in our DFT code, with the learned potential PET-MAD choosing the steps, 7 runs (144 to 146 atoms): 47 to 74 s each on 16 vCPUs (AMD EPYC).", "r²SCAN+rVV10 single point in our DFT code, with a search for lower electronic states, 10 runs (144 to 146 atoms): 117 to 201 s each on 16 vCPUs (AMD EPYC).", "search for the step's paths with the learned potential PET-MAD and D3(BJ) (146 atoms): 1,297 s on 16 vCPUs (AMD EPYC).", "r²SCAN+rVV10 search for saddles and their ends in our DFT code, with the learned potential PET-MAD choosing the steps (146 atoms): 2,052 s on 16 vCPUs (AMD EPYC).", "r²SCAN+rVV10 relaxation of a molecule in our DFT code, with the learned potential PET-MAD choosing the steps (2 atoms): 17 s on 8 vCPUs (AMD EPYC).", "r²SCAN+rVV10 single point of a molecule in our DFT code, with a search for lower electronic states (2 atoms): 18 s on 8 vCPUs (AMD EPYC).", "rev-vdW-DF2 single point of a molecule in our DFT code, with a search for lower electronic states (2 atoms): 14 s on 8 vCPUs (AMD EPYC).", "RPBE single point of a molecule in our DFT code, with a search for lower electronic states (2 atoms): 5 s on 8 vCPUs (AMD EPYC).", "HSE06-D3(BJ) single point of a molecule in our DFT code, with a search for lower electronic states (2 atoms): 14 s on 8 vCPUs (AMD EPYC).", "rev-vdW-DF2 single point in our DFT code, with a search for lower electronic states, 2 runs (144 to 146 atoms): 54 to 55 s each on 16 vCPUs (AMD EPYC).", "RPBE single point in our DFT code, with a search for lower electronic states, 2 runs (144 to 146 atoms): 44 to 55 s each on 16 vCPUs (AMD EPYC).", "HSE06-D3(BJ) single point in our DFT code, with a search for lower electronic states, 2 runs (144 to 146 atoms): 22 s each on one H200.", "r²SCAN+rVV10 force constants by finite differences in our DFT code, 2 runs (144 to 146 atoms): 350 to 442 s each on 16 vCPUs (AMD EPYC).", "r²SCAN+rVV10 force constants by finite differences in our DFT code (2 atoms): 28 s on 8 vCPUs (AMD EPYC)."]}